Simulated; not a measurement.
{"formula": "Mg2Co2Ga", "space_group": "Immm", "property": "electric field gradients and quadrupole couplings", "method": {"name": "r²SCAN", "program": "dft", "known_error": "In our tests on 74 crystals, none a known magnet or with a U, 83 quadrupole couplings lay typically 10% from the measured ones, but small ones can be far off, and in four salts with nearly degenerate d orbitals Fe's Mössbauer splittings were mostly 1.6 to 3 times too large."}, "notes": ["The gradients are for atoms at rest. Vzz is the tensor's principal value of largest size. A coupling is the size of eQVzz/h, for the isotope's tabulated quadrupole moment Q (Stone, IAEA, INDC(NDS)-0833, 2021).", "The gradients are those of the magnetic state, whose order, uneven filling of the orbitals or slight distortion can give a site a gradient or an asymmetry that the structure's symmetry forbids. Where it makes a site's atoms differ, the largest is given. An NQR line leaves out the hyperfine field of that order, which would split it.", "The remaining notes are on the crystal's structure and ground state.", "r²SCAN puts the magnetic metals Cr, Fe and Co too low in energy beside many of their compounds, so one that has been made can seem unstable, most of all where that element is among its competing phases.", "r²SCAN can give a metal moments that are too large, or that the real one lacks, and can choose the wrong order."], "caution": "Some of these results are doubtful; see the notes after them.", "structure": {"cell": {"a": 4.058, "b": 4.886, "c": 7.768}, "sites": [["Mg", "4i", 0, 0, 0.3073], ["Co", "4g", 0, 0.2594, 0], ["Ga", "2b", 0, 0.5, 0.5]], "relaxed_in": "r²SCAN", "starting_structure": "a calculated one from the Alexandria database"}, "values": {"sites": {"Mg": {"Vzz_1e21_V_per_m2": 1.21, "asymmetry": 0.82, "isotope": "25Mg", "quadrupole_coupling_size_MHz": 5.85, "highest_NQR_line_MHz": 1.59}, "Co": {"Vzz_1e21_V_per_m2": -3.04, "asymmetry": 0.53, "isotope": "59Co", "quadrupole_coupling_size_MHz": 30.9, "highest_NQR_line_MHz": 6.43}, "Ga": {"Vzz_1e21_V_per_m2": 15.0, "asymmetry": 0.68, "Vzz_axis": "along c", "isotope": "69Ga", "quadrupole_coupling_size_MHz": 62.2, "highest_NQR_line_MHz": 33.4}}}, "ground_state": {"method": "r²SCAN", "program": "dft", "energy_above_hull_meV_per_atom": 136, "magnetic_order": "antiferromagnetic"}, "notes_on_the_results": {"notes": ["By Löwdin's projections, Ga's p orbital along the axis of Vzz holds 0.93 electrons, and the two across it 1.09 each on average. These counts move charge from anions to cations, so they compare only between sites with like neighbours, and to about 0.03 electron. In our tests an imbalance of under 0.2 electron followed the gradient poorly.", "At Mg and Co, a coarser mesh of k-points may change the gradient by up to a quarter, or by 0.04 × 10²¹ V/m² where it is small.", "Where the asymmetry is near 1, Vzz's sign and axis say little.", "The remaining notes are on the crystal's structure and ground state.", "Another structure of this formula, one from OQMD in space group P4/mbm, lies 59 meV per atom below the crystal.", "Against the structure on which the magnetic orders were first compared, the lowest one's relaxation strains the crystal by up to 3.5% and shifts atoms by up to 0.05 Å."]}, "run_times": {"this_property": ["r²SCAN single point with electric field gradients, 2 runs (10 atoms, spin-polarised): 66 s (1,188 k-points) and 91 s (2,640 k-points) on 16 vCPUs (Intel Xeon).", "r²SCAN single point (10 atoms, 560 k-points, spin-polarised): 28 s on 16 vCPUs (Intel Xeon).", "Together these used 49 vCPU-minutes."]}}